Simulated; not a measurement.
{"formula": "Rb2ZnNiF6", "space_group": "Fm-3m", "property": "electric field gradients and quadrupole couplings", "method": {"name": "r²SCAN+U (U = 2.4 eV on Ni)", "program": "dft", "known_error": "In our tests on 74 crystals, none a known magnet or with a U, 83 quadrupole couplings lay typically 10% from the measured ones, but small ones can be far off, and in four salts with nearly degenerate d orbitals Fe's Mössbauer splittings were mostly 1.6 to 3 times too large."}, "notes": ["The gradients are for atoms at rest. Vzz is the tensor's principal value of largest size. A coupling is the size of eQVzz/h, for the isotope's tabulated quadrupole moment Q (Stone, IAEA, INDC(NDS)-0833, 2021).", "The gradients are those of the magnetic state, whose order, uneven filling of the orbitals or slight distortion can give a site a gradient or an asymmetry that the structure's symmetry forbids. Where it makes a site's atoms differ, the largest is given. An NQR line leaves out the hyperfine field of that order, which would split it.", "The remaining notes are on the crystal's structure and ground state.", "In our tests on five chlorides and bromides, the gap in r²SCAN with a U was up to 1.5 eV too narrow. We have tested no fluoride, whose gap may be several eV too narrow.", "r²SCAN+U can choose the wrong magnetic order, or give one to a crystal that really has none."], "caution": "The crystal's structure or ground state is in some doubt; see the notes after the results.", "structure": {"cell": {"a": 8.18}, "sites": [["Rb", "8c", 0.25, 0.25, 0.25], ["Zn", "4a", 0, 0, 0], ["Ni", "4b", 0.5, 0.5, 0.5], ["F", "24e", 0.251, 0, 0]], "relaxed_in": "r²SCAN+U (U = 2.4 eV on Ni)", "starting_structure": "a calculated one from the Alexandria database"}, "values": {"sites": {"Rb": {"Vzz_1e21_V_per_m2": 0.0}, "Zn": {"Vzz_1e21_V_per_m2": 0.014, "asymmetry": 0.0, "isotope": "67Zn", "quadrupole_coupling_size_MHz": 0.041, "highest_NQR_line_MHz": 0.012}, "Ni": {"Vzz_1e21_V_per_m2": 0.0}, "F": {"Vzz_1e21_V_per_m2": 10.8, "asymmetry": 0.0, "Vzz_axis": "along ⟨100⟩ (along its bonds to Ni and Zn)"}}}, "ground_state": {"method": "r²SCAN+U", "program": "dft", "energy_above_hull_meV_per_atom": 2, "magnetic_order": "antiferromagnetic"}, "notes_on_the_results": {"notes": ["Among the atoms of F, Vzz lies along 3 different directions.", "By Löwdin's projections, F's p orbital along the axis of Vzz holds 1.85 electrons, and the two across it 1.97 each on average. These counts move charge from anions to cations, so they compare only between sites with like neighbours, and to about 0.03 electron. In our tests an imbalance of under 0.2 electron followed the gradient poorly.", "The remaining notes are on the crystal's structure and ground state.", "In rougher runs, whose k-points may differ, another magnetic order lies only 0.9 meV per Ni above the one that is given, and has a gap in r²SCAN+U that is about 0.4 eV wider."]}, "run_times": {"this_property": ["r²SCAN+U single point with electric field gradients (20 atoms, 216 k-points, spin-polarised): 35 s on 16 vCPUs (Intel Xeon).", "r²SCAN+U single point (20 atoms, 216 k-points, spin-polarised): 38 s on 16 vCPUs (Intel Xeon).", "Together these used 19 vCPU-minutes."]}}